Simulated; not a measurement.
{"formula": "Hf3TiC2Se2", "space_group": "P3m1", "property": "optical response and colour of a metal", "method": {"name": "r²SCAN", "program": "dft", "known_error": "In our tests on 21 metals, its reflectance near 633 nm missed the measured one by 4 percentage points in the median, but by 19 to 28 in copper, TiN and AuAl₂, and in an earlier test by 38 in VN."}, "notes": ["The spectrum is that of independent particles, without local fields or spin–orbit coupling. The free electrons' damping isn't calculated, but taken as 0.1 eV. The transitions between bands are smeared by 0.1 eV, and their lifetimes, which would smooth peaks and dips, are left out.", "A reflectance is a flat surface's at normal incidence, and the colour is that of its mirror reflection in daylight. They and ε are means over polarisations. The film is free-standing and has that mean ε, and the sunlight is AM1.5G. The sphere is far smaller than the wavelength, and a value for a range is a mean over photon energy. The dip is the lowest clear local minimum from 390 to 750 nm, and its place is only rough.", "The lowest plasmon is taken as the first energy at which ε₁ rises through zero with an ε₂ under 2, or under 5 if that zero is sharp. The strongest peak of energy loss can lie far higher. Over 8 eV ε₁ often grazes zero, so the plasmon can be many eV wide, and another zero could have counted. Its energy hasn't been tested against measurement."], "structure": {"cell": {"a": 3.402, "c": 12.196}, "sites": [["Hf", "1a", 0, 0, 0], ["Hf", "1a", 0, 0, 0.3182], ["Hf", "1b", "1/3", "2/3", 0.5132], ["Ti", "1b", "1/3", "2/3", 0.8182], ["C", "1c", "2/3", "1/3", 0.4153], ["C", "1c", "2/3", "1/3", 0.9049], ["Se", "1a", 0, 0, 0.6704], ["Se", "1b", "1/3", "2/3", 0.1599]], "relaxed_in": "r²SCAN", "starting_structure": "a calculated one from the Open Quantum Materials Database"}, "values": {"unscreened_plasma_energy_of_free_electrons_eV": 2.83, "least_unscreened_plasma_energy_over_polarisations_eV": 2.15, "polarisation_of_plasmon_and_onset": "across c", "lowest_plasmon_eV": 21.05, "interband_onset_eV": null, "reflectance_percent": {"450 nm": 34, "550 nm": 42, "633 nm": 51, "650 nm": 52}, "permittivity_at_633_nm": {"ε1": -1.8, "ε2": 12}, "dip_in_reflectance": {"wavelength_nm": 400, "reflectance_percent": 30}, "interband_ε2": {"0.5 eV": 42, "0.75 eV": 36, "1 eV": 34, "1.25 eV": 27, "1.5 eV": 23, "2 eV": 11, "3 eV": 8.0, "5 eV": 11}, "plasmonic_quality_−ε1/ε2_at_633_nm": 0.16, "colour_CIELAB": {"L*": 71, "a*": 6, "b*": 11, "C*": 12}, "sunlight_absorbed_by_an_opaque_piece_percent": 49, "daylight_through_a_10_nm_film_percent": 44, "width_of_hyperbolic_range_eV": 0.0, "absorption_of_a_small_sphere_in_water_um2_per_um3": {"400 to 700 nm": 20, "700 to 1350 nm": 5.6}, "mean_interband_ε2_from_800_to_2500_nm": 32}, "ground_state": {"method": "r²SCAN", "program": "dft", "energy_above_hull_meV_per_atom": 8, "magnetic_order": "none"}, "notes_on_the_results": {"notes": ["The free electrons' plasma energy is 2.83 eV (3.1 across c and 2.1 along c). The plasmon is given for light polarised across c, where the crystal conducts best. That polarisation's ε₁ first rises through zero at 0.67 eV, but with an ε₂ of 44 that is too damped to count as a plasmon. The lowest zero that is sharp, or has little loss, is the plasmon at 21.05 eV.", "Up to 8 eV, the mean ε₂ of the transitions between bands has a local peak of 12 at 5.2 eV. For light polarised across c, the ε₂ of the transitions between bands is already over 1 at 0.3 eV, the lowest energy that is looked at, so no onset is given. A clear window, in which it stays under 1 just above the plasmon, is looked for only where the plasmon lies under 5 eV.", "At 633 nm, by axis, ε is −5.8 + 12i across c and 6.1 + 12i along c. Depending on the polarisation, it reflects 57% across c and 39% along c, a contrast of 18 points.", "Between 0.5 and 5 eV, a small sphere of it in water absorbs with its most prominent peak at 2.32 eV, where its cross-section for each volume is 24 μm² per μm³ and ε is −1.4 + 7.4i for the polarisation that absorbs most. By 5 eV that cross-section has risen further, to 35. The sphere's plasmon needs ε₁ near −3.5 and a small ε₂.", "From 0.99 eV to 2.43 eV, ε₁ is negative for one polarisation and positive for another, and that is the widest of several such stretches. But to count as hyperbolic it has to be larger in size than ε₂ in both, and no such range is 0.05 eV wide. Within that stretch it comes nearest at 1.92 eV, where ε is −6.1 + 12i across c and 6.0 + 12i along c."]}, "run_times": {"this_property": ["r²SCAN single point with independent-particle optics (8 atoms, 676 k-points, 124 bands, k·p interpolation between the k-points): 1.9 min on 4 vCPUs (AMD EPYC)."]}}